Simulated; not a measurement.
{"formula": "CuMgO2", "space_group": "I4_1/amd", "property": "relaxed structure and formation energy", "method": {"name": "r²SCAN+U (U = 3 eV on Cu)", "program": "dft", "known_error": "On oxides, oxysalts and halides of mono- and divalent Cu in our tests, each left out of the fit of its elements' energies, it missed measured formation enthalpies by 0.02 eV per atom on average. Its competing phases and elements may have used one too. Put on one zero, their energies agreed within 0.13 meV per atom in nine of ten, but about one magnetic run in fifty ended in another state."}, "notes": ["A learned potential took the relaxation's first steps, and DFT finished it. No distortion of lower symmetry was looked for, except any that an order of spins or orbitals brings, so the crystal may be unstable against one.", "The hull is built from a list of measured and predicted phases of these elements, in the same method. Most of those were relaxed by a learned potential and then loosely by DFT, which in a few left the potential's cell as it was.", "The energies of the metals with a U, and of O₂, F₂ and Cl₂, each have a shift that is fitted to measured formation enthalpies.", "The formation energy is relative to Cu's fitted energy, hcp Mg and O₂'s fitted energy.", "The relaxed crystal is itself among the listed phases, one from the Materials Project.", "Its gap is called direct or indirect in the zone of the magnetic cell, which is twice as large as the crystal's primitive cell and folds its bands.", "In our tests on ten oxides and oxychlorides of divalent Cu, the gap in r²SCAN with a U missed measured ones by 0.4 eV on average, and was from 1.0 too narrow to 0.4 too wide.", "r²SCAN+U can choose the wrong magnetic order, or give one to a crystal that really has none."], "caution": "Some of these results are doubtful; see the notes after them.", "values": {"formation_energy_eV_per_atom": -1.881, "energy_above_hull_meV_per_atom": 49, "band_gap_eV": 1.45, "gap_is_direct": false, "least_direct_gap_eV": 1.48, "density_g_per_cm3": 5.23, "volume_Å3_per_atom": 9.51, "magnetic_order": "antiferromagnetic", "kind_of_order_is_decided_in_this_method": true, "net_moment_μB_per_formula_unit": 0.0, "dimensions_of_bonding": 3, "is_polar": false, "nearest_neighbours_Å": {"Cu–O": 2.02, "Mg–O": 2.02}, "neighbours": {"Cu": "6 O (4 at 2.02 and 2 at 2.50 Å) [CuO₆ octahedron, uneven bonds, angles 86 to 94°]", "Mg": "6 O (4 at 2.02 and 2 at 2.19 Å) [MgO₆ octahedron, angles 86 to 94°]", "O": "3 Cu (2 at 2.02 and 1 at 2.50 Å) and 3 Mg (2 at 2.02 and 1 at 2.19 Å)"}, "shortest_distances_of_other_pairs_Å": {"Cu–Mg": 2.85, "Cu–Cu": 3.09, "Mg–Mg": 3.09}, "lowest_mixture_of_other_formulas": [{"formula": "CuO", "space_group": "C2/c", "share_of_atoms": 0.5, "formation_energy_eV_per_atom": -0.813, "structure_is_from": "the Materials Project"}, {"formula": "MgO", "space_group": "Fm-3m", "share_of_atoms": 0.5, "formation_energy_eV_per_atom": -3.047, "structure_is_from": "the Materials Project"}], "energy_above_that_mixture_meV_per_atom": 49}, "structure": {"origin_choice": 2, "cell": {"a": 4.028, "c": 9.375}, "sites": [["Cu", "4a", 0, 0.75, 0.125], ["Mg", "4b", 0, 0.25, 0.375], ["O", "8e", 0, 0.25, 0.1412]], "relaxed_in": "r²SCAN+U (U = 3 eV on Cu)", "before_relaxation": {"source": "a calculated one from the Alexandria database", "space_group": "I4_1/amd", "origin_choice": 2, "cell": {"a": 4.046, "c": 9.695}, "sites": [["Cu", "4a", 0, 0.75, 0.125], ["Mg", "4b", 0, 0.25, 0.375], ["O", "8e", 0, 0.25, 0.1444]]}}, "notes_on_the_results": {"notes": ["Another structure of this formula, one from the Materials Project in space group Cmme, lies 20 meV per atom below the crystal. That structure has a formation energy of −1.901 eV per atom and 9.4 Å³ per atom, and is listed with 8 atoms in its primitive cell. On its own mesh of k-points, that structure's gap is 1.5 eV in r²SCAN+U (a full calculation may find another magnetic order, and a gap that differs by about 1 eV).", "Occupations of the d shells' natural orbitals, out of 1 for each spin, with U = 3 eV on Cu: Cu, majority 1.00 × 3, 0.99, 0.98 and minority 1.00 × 3, 0.99, 0.39.", "The electrons with a U may settle in several states, and this is the lowest that a search found in this cell."]}, "run_times": {"relaxation_and_ground_state": ["The learned potential PET-MAD, first guess at the structure, which DFT may not use (8 atoms): 13 s on 4 vCPUs (AMD EPYC).", "r²SCAN+U single point, 12 runs: from 7 s (8 atoms, 400 k-points, light settings) to 23 s (8 atoms, 1,152 k-points, spin-polarised) on 4 vCPUs (AMD EPYC), summing to 2.5 min.", "r²SCAN+U single point, 4 runs (16 atoms, spin-polarised): from 9 s (216 k-points, light settings) to 13 s (240 k-points) on 16 vCPUs (AMD EPYC), summing to 46 s.", "r²SCAN+U search for the lowest filling of the orbitals, 2 runs (spin-polarised, light settings): 9 s (16 atoms, 3×3×3 k-mesh) and 20 s (8 atoms, 32 k-points) on 4 vCPUs (AMD EPYC).", "r²SCAN+U relaxation, 2 runs (spin-polarised, 6 steps): 10 s (8 atoms, 512 k-points) and 11 s (16 atoms, 60 k-points) on 16 vCPUs (AMD EPYC).", "r²SCAN+U single point with band energies, 3 runs (16 atoms, 240 k-points, spin-polarised): from 10 s (bands at 10 k-points) to 22 s (bands at 122 k-points) on 16 vCPUs (AMD EPYC), summing to 45 s.", "Together these used 43 vCPU-minutes."]}}